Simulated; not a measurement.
{"formula": "NaCuZrS3", "space_group": "Cmcm", "property": "point defect", "of": {"defect": "Nb on Zr's site"}, "method": {"name": "r²SCAN supercell at one k-point, searched from several starting structures in PBEsol, corrected for its size, and set against HSE06's band edges", "program": "VASP 6.6.1, with our DFT code for the band edges and the permittivity, and pydefect 0.10.1 for the correction"}, "notes": ["Charges from +1 to −1 were calculated, in a supercell of 60 atoms whose images lie 9.8 Å apart. There, at one mean-value k-point, away from Γ, VASP relaxed 13 defect structures with PBEsol, and then, with r²SCAN, the best at each charge that the defect held. A relaxation stops, often at its first step in the second functional, once it is predicted to gain under 4 meV more in the first or 8 meV in the second, and that gain is counted. One that runs out of steps may have up to 50 meV left. The size correction (after Kumagai and Oba) uses a static permittivity of 10 to 69 by axis.", "Where Nb has a partly filled d or f shell, its levels are less sure, since r²SCAN misplaces such a shell.", "The remaining notes are on the crystal's structure and ground state.", "r²SCAN puts Cu's and Ag's filled d levels too high, so such a compound's gap is typically 0.6 to 1.1 eV too narrow, and can close."], "caution": "Some of these results are doubtful; see the notes after them.", "structure": {"cell": {"a": 3.704, "b": 12.969, "c": 9.782}, "sites": [["Na", "4c", 0, 0.2501, 0.25], ["Cu", "4c", 0, 0.5302, 0.25], ["Zr", "4a", 0, 0, 0], ["S", "4c", 0, 0.9229, 0.25], ["S", "8f", 0, 0.3693, 0.5604]], "relaxed_in": "r²SCAN", "starting_structure": "a calculated one from the Materials Project"}, "values": {"host_band_gap_eV": 1.4, "stable_charges": [1, 0, -1], "transition_levels": [{"charges": "+1/0", "above_valence_band_eV": 0.8, "below_conduction_band_eV": 0.6, "kind": "electron localised at the defect"}, {"charges": "0/-1", "above_valence_band_eV": null, "below_conduction_band_eV": null}], "formation_energy_with_fermi_level_at_valence_band_top_eV": {"+1": -0.04, "0": 0.76, "-1": 2.01}, "formation_energy_with_fermi_level_in_mid_gap_eV": 0.66, "growth_for_these_energies": {"favours_the_defect": "most", "chemical_potentials_from_elements_at_0_K_eV": {"Nb": -2.32, "Zr": -4.09}, "in_equilibrium_with": ["elemental Cu", "solid Cu₂Nb₃S₆ from our own calculations", "solid Cu₃NbS₄ from the Materials Project", "solid Na₂ZrS₃ from the Materials Project"]}, "unpaired_electrons": {"+1": 0, "0": 1, "-1": 2}, "capture_of_a_carrier": {"charge_before": 0, "captures": "hole", "zero_phonon_line_eV": 0.8, "relaxation_energy_eV": 0.36, "mean_phonon_energy_meV": 27, "huang_rhys_factor": 13.1, "classical_barrier_to_nonradiative_capture_eV": 0.14, "emission_peak_if_radiative_eV": 0.44, "emission_width_at_300_K_eV": 0.34}}, "ground_state": {"method": "r²SCAN", "program": "our DFT code", "energy_above_hull_meV_per_atom": 0, "magnetic_order": "none"}, "notes_on_the_results": {"notes": ["Aligned by the mean electrostatic potential, HSE06's valence-band top lies 0.52 eV below r²SCAN's, and its conduction-band bottom 0.09 eV above r²SCAN's, whose gap is 0.79 eV with the supercell's settings. Unless it is said below, a deep level stays put while those edges move, so its depth changes by that edge's shift.", "At the level (+1/0) the electron is localised on a single Nb (one with 6 S neighbours). Its energy is taken from the orbital that it fills, in the distorted cell with that orbital empty, since r²SCAN would spread it out, and moves with the conduction-band bottom from r²SCAN to HSE06. The level (0/−1) isn't settled, since if the localised electron comes out too deep, it comes out too near the conduction band. The crossing (+1/−1) doesn't depend on that, and lies 1.02 eV above the valence-band top.", "At a charge of +1, it has 6 S at 2.40 to 2.84 Å and 4 Cu at 2.87 to 3.25 Å, where Zr had 6 S at 2.58 to 2.64 Å and 4 Cu at 3.09 Å. At a charge of −1, with two unpaired electrons and 85% of the atoms' spin on one Nb, it has 6 S at 2.60 to 2.65 Å and 4 Cu at 3.08 Å, where Zr had 6 S at 2.58 to 2.64 Å and 4 Cu at 3.09 Å. At a charge of 0 the defect has the localised electron. 64% of its orbital is on one Nb. The Nb's 6 bonds to S, of 2.40 to 2.84 Å, change by between −0.03 and +0.06 Å. Farther out, three Na at 4.04 to 4.68 Å move most, by 0.09 Å.", "At a charge of 0 the defect can capture a hole from the valence-band top, which frees 0.80 eV. The atoms then move, by 2.0 amu^½ Å in mass-weighted distance, and give 0.36 eV to phonons, so the emission peaks at 0.44 eV. Of that relaxation, 0.17 eV is the correction for the cell's size, mostly for the ions' polarisation beyond it. The motion and its forces are only those within the cell. By the forces that set off that motion, the phonons' mean energy is 27 meV, and so the Huang–Rhys factor is 13. That makes the band 0.23 eV wide at half its height in the cold, and 0.34 eV at 300 K. The two states' parabolas cross 0.14 eV up, which is the classical barrier to capture without light. Any error in HSE06's gap passes into these energies. Stiff modes rule the phonons' mean energy, so the Huang–Rhys factor is a lower bound. This isn't the light of a transition within Nb's own d or f shells, which wasn't calculated. In our tests in GaN, this method's emission peaks were 0.15 to 0.9 eV too low.", "These numbers aren't settled, and are only for information. Counted from the valence-band top, the runs put the level (0/−1) at 1.25 eV.", "With the Fermi level less than 0.04 eV above the valence-band top its energy is below zero, so it would form until it had pushed the Fermi level back.", "The charge 0 is stable by only 0.22 eV, which is within this method's error, so it may not be stable at all. Each charge's spin was chosen at a k-point that splits degenerate levels, and in PBEsol unless another came close there, so a higher one may be the true one. Only the nearest neighbours are listed, so longer bonds may be left out."], "on_the_method": {"known_error": "Twenty donors' levels were 0.15 eV from measured ones on average, but the seven deeper than 0.1 eV were 0.4 off and the worst 1.4; formation energies were 0.5 eV off for Schottky and Frenkel pairs, nearly all in halides, and a like calculation of neutral oxygen vacancies was 0.8 eV off."}}, "run_times": {"this_property": ["Our DFT code, r²SCAN single point (12 atoms, 48 k-points): 5 s on 4 vCPUs (AMD EPYC).", "Our DFT code, HSE06 single point with band energies (12 atoms, 96 k-points, bands at 1 k-point): 95 s on 16 vCPUs (AMD EPYC).", "Our DFT code, r²SCAN single point with band energies (12 atoms, 96 k-points, bands at 4 k-points): 12 s on 4 vCPUs (AMD EPYC).", "Our DFT code, r²SCAN DFPT Γ-point phonons, permittivity and Born charges with their ground state (12 atoms, 120 k-points, 675-point k-mesh for the density and further k-points of its own for the field's response): 2.2 min on 16 vCPUs (AMD EPYC).", "pydefect, finite-size charge corrections, 20 runs: 2 to 5 s each on 4 vCPUs, summing to 63 s.", "Its runs, timed or not, include those on the perfect crystal, and any on an element, but not those behind its hull of competing phases."]}}